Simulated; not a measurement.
{"fragment": "Ti(CH3C(CH2)CH3)CpCl2", "formula": "TiC9H13Cl2", "abbreviations": {"Cp": "cyclopentadienyl, C5H5"}, "face": "γ-TiAl(110)", "about": "Part of a network of reactions for the thermal atomic layer deposition of TiAl on itself. The slab was cut from the crystal at rev-vdW-DF2's lattice (a = 2.808, c = 4.064 Å), and is 8.4 Å thick, with its lowest 57% of atoms held and Al outermost. Its indices are those of the usual four-atom cell, whose a is √2 times that one. In rev-vdW-DF2 it had the lowest surface energy, by only 1 to 3%, of 8 endings of 5 low-index faces that aren't polar, each in its smallest cell, at chemical potentials midway between those of the film's equilibria with its two neighbouring solids. In rev-vdW-DF2's tests of this slab with Cl, CO and an adatom, a finer k-mesh than the energies' moved an energy of adsorption by up to 0.02 eV (1.3%), a wider cell (where the site was the same) by 0.02 eV (1.4%), and more held layers by 0.09 eV (6.0%), where the percentages are of those energies' mean size. The film is taken to be this form of the crystal, though it may grow in another, or be amorphous. The clean slab has no moment in rev-vdW-DF2, but r²SCAN+rVV10 has a magnetic state that is 5 meV an atom lower, which isn't used.", "method": "Plane-wave PAW DFT. rev-vdW-DF2 made the structures and vibrations, from starts that learned potentials proposed, and r²SCAN+rVV10, optB88-vdW and RPBE are single points on those structures. optB88-vdW is close kin to rev-vdW-DF2, so their agreement shows little, and RPBE has no dispersion, so it binds large fragments too weakly. A star marks what is adsorbed. Each fragment is alone in its cell on a clean face, where a film that grows is crowded and rough. Energies are electronic, with no zero-point energy unless they say so. The slab is Al64Ti48, with its lowest 64 atoms held, in a cell of 1.83 nm² by 27.5 Å, with a dipole correction. Its k-mesh is 2×2 shifted for structures and 2×2 shifted for energies, which are extrapolated from a Gaussian smearing of 0.2 eV. Each energy had a search for lower electronic states. rev-vdW-DF2's also tested for a magnet, and the other methods have spin only where it found one. Free molecules and solids were relaxed in rev-vdW-DF2 too, in cells and meshes of their own, and each method has one cutoff for them and the slab. Atoms count as bonded within 1.22 times the sum of their covalent radii plus 0.1 Å, and hollows of different stacking aren't told apart. Wavenumbers are with the slab held still, so by the reduced mass the stretch of a bond to one of its atoms is too low, by up to about half where that atom is much the lighter.", "search": "The learned potential PET-MAD relaxed 112 starts, which were made by docking it at random sites. It then tried 96 changes to the lowest. Another learned potential relaxed 144 more starts. DFT relaxed 4 of the proposed structures.", "known_errors": ["Against 9 binding energies of H, O and small molecules on Ru, Rh and Ir, derived from measurements, the mean absolute error was 0.33 eV (29% of the mean size) in rev-vdW-DF2, 0.49 (43%) in r²SCAN+rVV10, 0.33 (29%) in optB88-vdW and 0.29 (25%) in RPBE. In rev-vdW-DF2, all of them were too strong. RPBE's error is mostly that of NH₃ and two alkanes, which it binds too weakly or not at all. In rev-vdW-DF2, 7 differences between them of over 0.2 eV (0.61 on average) were 25% off, and 100% had the right sign. So rev-vdW-DF2 missed our pass mark (0.2 eV and 25%, with differences under 50% off and 85% right in sign). Trends between faces are barely tested. No measured case had a halogen, a precursor or a large ligand, or was on Mo or a compound.", "In all 26 whole reactions that were checked against tabulated enthalpies (of metal halides, carbonyls and RuO₄), all four methods put the way from the gaseous precursor to the film too far uphill, by a mean 1.6 to 1.9 eV a molecule (47% to 57% of the mean size). Their spread doesn't show this error, and how it's shared among the steps is unknown.", "A random 75 early fragments were searched again, about three times as hard and from another seed. In rev-vdW-DF2 that found a state over 0.1 eV lower (3% of a mean formation energy) in 6 of them, by at most 0.8 eV. The larger ones among them had had about 50 to 65 starts on PET-MAD, where later ones have 112."], "first_starts_that_became_something_else_on_PET-MAD": {"Ti(CH3C(CH2)CH3)CpCl* + Cl*": 10, "TiCpCl2* + CH3C(CH2)CH3*": 8, "Ti(cyclo[CCHCHCHCH])(CH3C(CH2)CH3)Cl2* + H*": 2, "TiCpCl* + CH3C(CH2)CH3* + Cl*": 2, "others": 1}, "formation_energy_eV": {"reaction": "Ti(solid) + 9 CH4(g) + 2 HCl(g) → Ti(CH3C(CH2)CH3)CpCl2* + 12.5 H2(g)", "rev-vdW-DF2": 4.5, "r²SCAN+rVV10": 5.25, "optB88-vdW": 4.13, "RPBE": 7.31, "range": "3.18 eV, 60% of their mean size (1.12 eV without RPBE)", "signs": "agree"}, "in_rev-vdW-DF2": {"bonded": "C to 1 Al; Cl to 1 Al", "bonds_to_the_slab_Å": {"C2–Al(s)": [2.11], "Cl24–Al(s)": [2.38]}, "own_bonds_Å": {"Ti1–C2": 2.25, "Ti1–C5": 2.19, "C2–C5": 1.48, "C5–C6": 1.52, "C5–C10": 1.52, "Ti1–C14": 2.32, "Ti1–C16": 2.35, "C14–C16": 1.42, "Ti1–C18": 2.4, "C16–C18": 1.42, "Ti1–C20": 2.39, "C18–C20": 1.41, "Ti1–C22": 2.34, "C14–C22": 1.42, "C20–C22": 1.43, "Ti1–Cl24": 2.54, "Ti1–Cl25": 2.24}, "bader_charge_e": -0.91, "bader_charges_e": {"Ti1": 1.7, "C2": -0.69, "C5": -0.2, "C6": 0.03, "C10": 0.02, "C14": -0.13, "C16": -0.13, "C18": -0.12, "C20": -0.14, "C22": -0.13, "Cl24": -0.79, "Cl25": -0.57}, "work_function_eV": {"clean": 4.27, "with_it": 4.19}, "largest_move_of_a_slab_atom_Å": 0.23, "poses_and_their_eV_above_it_on_the_structures_mesh": [["C to 1 Al; Cl to 1 Al", 0.0], ["C to 1 Al; Cl to 1 Al", 0.02], ["Cl to 1 Al (×2)", 0.21]], "structure_Å": "Ti1 0.00 0.00 4.04; C2 -0.44 -1.19 2.18; H3 -0.86 -0.17 1.96; H4 0.66 -1.16 2.08; C5 -0.96 -1.86 3.39; C6 -2.45 -2.14 3.42; H7 -2.68 -2.96 2.71; H8 -3.06 -1.28 3.11; H9 -2.79 -2.46 4.41; C10 -0.18 -3.11 3.77; H11 -0.48 -3.95 3.11; H12 -0.40 -3.42 4.81; H13 0.91 -2.98 3.69; C14 -0.95 0.87 5.97; H15 -0.60 0.48 6.92; C16 -0.40 1.97 5.26; H17 0.46 2.56 5.56; C18 -1.14 2.12 4.06; H19 -0.94 2.85 3.28; C20 -2.12 1.11 4.01; H21 -2.83 0.95 3.20; C22 -2.01 0.32 5.20; H23 -2.64 -0.52 5.47; Cl24 1.55 1.36 2.56; Cl25 1.67 -0.80 5.30; Al(s) -0.87 -1.85 0.22; Al(s) 1.45 1.36 0.18"}, "run_times": ["a search for a fragment's poses with the learned potential PET-MAD (137 atoms): 1,420 s on 16 vCPUs (Intel Xeon).", "relaxations with a learned potential, and not DFT (137 atoms): 27 s on one shared H100.", "rev-vdW-DF2 relaxation of a slab, 5 runs (112 to 137 atoms): 58 to 970 s each on 16 vCPUs (AMD EPYC, Intel Xeon).", "rev-vdW-DF2 single point on a slab, with a search for lower electronic states, 3 runs (112 to 137 atoms): 32 to 517 s each on 16 vCPUs (AMD EPYC).", "r²SCAN+rVV10 single point on a slab, with a search for lower electronic states, 2 runs (112 to 137 atoms): 96 to 226 s each on 16 vCPUs (AMD EPYC).", "optB88-vdW single point on a slab, with a search for lower electronic states, 2 runs (112 to 137 atoms): 53 to 71 s each on 16 vCPUs (AMD EPYC, Intel Xeon).", "RPBE single point on a slab, with a search for lower electronic states, 2 runs (112 to 137 atoms): 35 to 255 s each on 16 vCPUs (AMD EPYC, Intel Xeon).", "rev-vdW-DF2 force constants of an adsorbate by finite differences in the DFT code, 5 runs (137 atoms): 769 to 2,533 s each on 16 vCPUs (AMD EPYC, Intel Xeon)."]}